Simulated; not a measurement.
{"formula": "BiSnSbO6", "space_group": "P312", "property": "refractive index and optical absorption", "method": {"name": "r²SCAN by independent particles, moved to HSE06's gap, without excitons, local fields, phonons or spin–orbit coupling", "program": "dft", "known_error": "In our tests on 54 crystals with direct gaps over 1.2 eV, it missed the refractive index measured below the gap by 3% on average, while Abbe numbers were about a quarter too high, and absorption near the edge was often only half the measured."}, "notes": ["If p, d or f levels of Bi and Sb form a band edge, spin–orbit coupling mixes them, which can shrink the spread between polarisations.", "The onsets share the error of HSE06's gap. In our tests on 56 compounds of Tl, Pb or Bi, HSE06 without spin–orbit coupling missed the measured gap by 0.5 eV on average, and was usually too wide.", "The remaining notes are on the crystal's structure and ground state.", "With spin–orbit coupling a gap in r²SCAN is usually too narrow, so it needn't be nearer the real one than the gap without."], "caution": "Some of these results are doubtful; see the notes after them.", "structure": {"cell": {"a": 5.357, "c": 4.965}, "sites": [["Bi", "1a", 0, 0, 0], ["Sn", "1d", "1/3", "2/3", 0.5], ["Sb", "1f", "2/3", "1/3", 0.5], ["O", "6l", 0.3697, 0.01, 0.2791]], "relaxed_in": "r²SCAN", "starting_structure": "a calculated one, made by putting other elements into a structure from the Materials Project or the Crystallography Open Database and relaxing it with the learned potential PET-OMat"}, "values": {"refractive_index_at_long_wavelengths": 2.1, "electronic_permittivity": 4.39, "refractive_index_at_589_nm": 2.16, "refractive_index_at_589_nm_by_polarisation": {"across c": 2.17, "along c": 2.15}, "birefringence_at_long_wavelengths": 0.023, "birefringence_at_589_nm": 0.018, "abbe_number": 23, "onset_of_direct_absorption_at_1_per_μm_eV": 3.91, "onset_above_band_gap_eV": 0.46, "onset_of_direct_absorption_at_10_per_μm_eV": 4.45, "direct_absorption_at_589_nm_per_μm": 0, "efficiency_of_an_ideal_solar_cell_0.5_μm_thick_by_direct_absorption_percent": 0.1}, "ground_state": {"method": "r²SCAN", "program": "dft", "energy_above_hull_meV_per_atom": 30, "magnetic_order": "none"}, "notes_on_the_results": {"notes": ["Every transition is moved up by 0.70 eV, which makes the least direct gap 3.88 eV, as in HSE06. The band gap in HSE06 is 3.45 eV, and without phonons nothing is absorbed between the two.", "The transition across r²SCAN's least direct gap, at A, is allowed: its Kane energy 2|p|²/m is 2.34 eV, as a mean over polarisations (0.00 across c and 7.0 along c).", "Some polarisation reaches 1 per μm at 3.88 eV, and at 4.10 eV all of them do, a spread of 0.23 eV. By axis, it is first reached at 4.10 eV across c and 3.88 eV along c.", "Up to 11 eV, the mean ε₂, smoothed by 0.1 eV, has peaks of 5.3 at 6.3 eV, 4.7 at 7.3 eV and 4.5 at 8.0 eV.", "Spin–orbit coupling, which is left out, narrows the least direct gap by 0.66 eV, and may move the onsets by as much. A solar cell's efficiency could be far from this one.", "The remaining notes are on the crystal's structure and ground state.", "Without spin–orbit coupling, a wide gap in r²SCAN of an oxide of Bi is typically within about 10% of the measured edge of absorption."]}, "run_times": {"this_property": ["HSE06 single point with band energies (9 atoms, 96 k-points, bands at 2 k-points): 24 s on 16 vCPUs (AMD EPYC).", "r²SCAN single point with independent-particle optics (9 atoms, 150 k-points, 68 bands, k·p interpolation between the k-points): 31 s on 4 vCPUs (AMD EPYC).", "r²SCAN single point with independent-particle optics (9 atoms, 150 k-points, 1 k-point for the optics, 15 empty bands): 9 s on 4 vCPUs (AMD EPYC).", "Together these used 9.1 vCPU-minutes."]}}